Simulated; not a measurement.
{"property": "adsorption energy", "adsorbate": "Si2H6", "adsorbate_name": "disilane", "adsorbate_formula": "H6Si2", "surface": "bare RuAl(110)", "series": ["Adsorption of Si2H6 on bare silicides and aluminides, changing the compound"], "definition": "The energy of the slab with one adsorbate, less those of the relaxed clean slab and the free adsorbate, so that a negative one means binding. It has no zero-point, thermal or spin–orbit term.", "method": "Plane-wave PAW DFT, with a dipole correction and Gaussian smearing of 0.2 eV, extrapolated to none. r²SCAN+rVV10 relaxed the slabs at a cutoff of 570 eV with a shifted 2×2 mesh, and their energies are single points with a Γ-centred 3×3 mesh. rev-vdW-DF2, vdW-DF2 and RPBE each relaxed the lowest structure and its references again, with no search of its own (so a looser form may be lower in it) and with the slab scaled to its own lattice, at 510 eV (570 for vdW-DF2). The free adsorbate is in a box, at Γ with 0.01 eV of smearing. The DFT code's cutoffs are the middle of a smooth edge, and its single points have its search for lower electronic states. The slab's runs have no spin, though r²SCAN+rVV10 would lower the clean one's free energy at this smearing by 0.04 eV by making it magnetic, which is probably an artefact.", "slab": "The slab was cut from the bulk crystal, with 4 atomic layers. The lowest 2 are held at the bulk's places. Its cell has 32 Ru and 32 Al, and one adsorbate on one side, which is 1.00 per nm².", "search": "The learned potential PET-MAD with D3 and another learned potential proposed poses from 240 starts and 48 further moves. DFT took a few steps in 10 trials, and went on to relax 7. The search was for the whole molecule, and didn't look for its reactions, whose products may lie much lower. Starts were put in contact, so a barrier may lie between the gas and a structure here.", "known_errors": "Against 21 measured energies of atoms, CH₃, CO and NO on late transition metals, most at a higher coverage than ours, r²SCAN+rVV10 failed our check. It missed them by 0.55 eV on average (23% of their mean), always binding too strongly, and changes between like cases by 0.14 eV (38%). The other methods' errors in the energies were 20% in rev-vdW-DF2, 8% in vdW-DF2 and 8% in RPBE. For CO and NO alone r²SCAN+rVV10's error was 51%, and it put CO on another site on 4 of 5 metals where it is measured on top. None of those adsorbates had Si. Against the RPA on its own structures, on Cu, Ru, Mo and TiN, r²SCAN+rVV10 bound molecules more strongly by 0.42 eV on average (44%, in 38 cases), and atoms and radicals by 0.45 eV (12%, in 17). rev-vdW-DF2 did so by 21% and 13%. In 70 random cases, two searches that were at least as thorough as this one differed by over 0.05 eV in five (by up to 1.2 eV, or about 50%), and in a sixth only one of them found a minimum with the molecule whole. So a lower structure is missed in a few per cent or more. In 25 cases, 1.3 to 2 times the area moved the energy by 0.02 eV on average (1%), and 0.19 at most. On ten metallic faces two more held layers moved CO's and O's energies by 0.06 eV on average (2%), and by 0.13 at most.", "outcome": "No start stayed whole when DFT relaxed it, even one that began with no bond to the surface, so there is no value for the whole adsorbate. The rest is for the lowest product of those starts or of the same at other sites, which needn't be the lowest that there is.", "energy_of_that_product_eV": {"r²SCAN+rVV10": -7.01, "rev-vdW-DF2": -6.16, "vdW-DF2": -3.41, "RPBE": -5.05}, "agreement": "The 4 functionals agree on the sign. They span 3.60 eV, or 51% of r²SCAN+rVV10's value.", "in_r²SCAN+rVV10": {"geometry": {"about": "A bond here is a distance within 0.4 Å of the sum of two covalent radii, or 0.3 Å with H.", "binding": "It is split into 2 × SiH (bonded to the surface's Ru) and 4 × H (bonded to the surface's Ru). Within the adsorbate 4 Si–H and 1 Si–Si bonds opened.", "bonds_to_the_surface": {"adsorbate Si (which had bonds to 3 H and 1 Si) to surface Ru": {"ang": [2.27, 2.27, 2.27, 2.27], "bond_index_ICOBI": [0.76, 0.76, 0.75, 0.75]}, "adsorbate H (which had bonds to 1 Si) to surface Ru": {"ang": [1.76, 1.76, 1.77, 1.77, 1.87, 1.88, 1.88, 1.88], "bond_index_ICOBI": [0.29, 0.29, 0.29, 0.29, 0.23, 0.22, 0.22, 0.22]}}, "height_of_its_lowest_Si_over_the_outermost_Al_and_Ru_ang": 1.76, "its_most_changed_bonds_free_and_adsorbed_ang": {"Si–H": [[1.485, 1.497], [1.485, 1.497]]}, "largest_move_in_the_slab_but_for_H_ang": {"Ru": 0.12}, "shortest_distance_to_its_periodic_images_ang": 3.53}, "rVV10's_term_within_the_whole_eV": -0.48, "bader_charges_e": {"warning": "Some basins in these runs were ill defined or lay off the nuclei, so these charges are less sure than usual.", "net_on_the_adsorbate's_atoms": -0.55, "at_its_closest_bonds_before_and_after": {"adsorbate Si (which had bonds to 3 H and 1 Si)": [2.05, 1.12], "adsorbate H (which had bonds to 1 Si)": [-0.68, -0.35], "surface Ru": [-1.84, -1.95]}}, "dipole_of_the_free_adsorbate_debye": 0.0, "work_function_clean_and_covered_eV": [4.82, 4.66], "d_band_centre_of_the_clean_site_from_the_fermi_level_eV": {"Ru": -0.92}, "other_relaxed_structures": [{"binding": "It is split into H3Si2 (bonded to the surface's Al and Ru) and 3 × H (bonded to the surface's Ru). Within the adsorbate 3 Si–H bonds opened and 1 Si–H bond formed.", "energy_from_the_same_zero_eV": -5.5}], "structure": {"about": "In Å, from the slab's nearest atom, with z along the outward normal.", "cell_ang": [[11.907, 0.0, 0.0], [-5.954, 8.42, 0.0], [0.0, 0.0, 27.0]], "adsorbate": ["Si 1.52 4.28 1.68", "H 1.52 4.41 3.18", "H 4.49 4.55 0.96", "H -1.45 4.57 0.97", "Si 1.51 -0.04 1.68", "H 1.52 -0.09 3.18", "H 4.49 -0.32 0.97", "H -1.43 0.33 0.97"], "nearest_atoms_of_the_slab": ["Ru 0.00 0.00 0.00", "Ru 3.04 -0.01 0.00", "Ru 0.00 4.25 0.00", "Ru 3.04 4.24 0.00", "Ru 6.00 4.19 -0.08", "Ru 6.00 0.03 -0.08", "Ru -2.96 0.04 -0.08", "Ru -2.96 4.21 -0.08", "Al -1.46 6.33 -0.14", "Al 4.50 6.34 -0.13", "Al -1.45 2.13 -0.12", "Al 4.49 2.12 -0.11", "Al 1.51 -2.13 -0.10", "Al 1.52 6.37 -0.11", "Al 1.52 2.12 -0.06", "Al 4.52 4.22 -2.21", "Al -1.47 0.01 -2.22", "Al 4.51 0.02 -2.22", "Al -1.48 4.22 -2.22", "Al -4.43 2.12 -0.09", "Al 1.52 0.01 -2.18", "Al 1.52 4.23 -2.18"]}}, "as_the_other_functionals_relaxed_it": {"rev-vdW-DF2": {"lattice_longer_by_percent": 0.5, "bond_from_its_Si_to_Ru_ang": 2.28}, "vdW-DF2": {"lattice_longer_by_percent": 2.7, "bond_from_its_Si_to_Ru_ang": 2.31}, "RPBE": {"lattice_longer_by_percent": 1.5, "bond_from_its_Si_to_Ru_ang": 2.29}}, "orbital_levels_from_the_vacuum_eV": {"about": "An empty level within 1.2 eV of the vacuum is left out.", "r²SCAN+rVV10": {"free_adsorbate": {"highest_filled": -7.5}}}, "runs_below": "They are those on the slab with its adsorbate, and any that ran out of memory. The references' had like inputs, and are left out with their warnings. The first steps were stopped after six on purpose, which the DFT code can call a failure.", "run_times": ["relaxations with a learned potential, and not DFT (72 atoms): 30 s on one shared H100.", "search for poses with the learned potential PET-MAD-S 1.6.0 and D3 (72 atoms): 567 s on 16 vCPUs (Intel Xeon).", "r²SCAN+rVV10 first steps from several poses in the DFT code, 3 runs (72 atoms): 253 to 375 s each on 8 vCPUs (AMD EPYC).", "r²SCAN+rVV10 relaxation, 7 runs (72 atoms): 83 to 640 s each on 8 vCPUs (AMD EPYC).", "r²SCAN+rVV10 single point, 2 runs (72 atoms): 328 to 590 s each on 8 vCPUs (AMD EPYC).", "rev-vdW-DF2 relaxation (72 atoms): 69 s on 8 vCPUs (AMD EPYC).", "rev-vdW-DF2 single point (72 atoms): 64 s on 8 vCPUs (AMD EPYC).", "vdW-DF2 relaxation (72 atoms): 108 s on 8 vCPUs (AMD EPYC).", "vdW-DF2 single point (72 atoms): 79 s on 8 vCPUs (AMD EPYC).", "RPBE relaxation (72 atoms): 50 s on 8 vCPUs (AMD EPYC).", "RPBE single point (72 atoms): 59 s on 8 vCPUs (AMD EPYC)."]}